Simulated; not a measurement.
{"what": "Modifying a surface, as before an etch: added O, on bare Ag(111)", "coverage": "9 O atoms in the cell, which is 10.4 per nm², or 3/4 for each (1×1) cell of the unreconstructed face", "series": "The coverage changes, through 1, 3, 4, 6, 9, 12, 18 and 24 in the cell.", "method": "Plane-wave PAW DFT in our DFT code, with a smooth cutoff centred on 570 eV, a shifted 4×4 mesh, a dipole correction, and Gaussian smearing of 0.2 eV, extrapolated to zero. Slabs and gases were relaxed in r²SCAN+rVV10. RPBE and rev-vdW-DF2 are single points on the r²SCAN+rVV10 structures and lattice, and of those only rev-vdW-DF2 has dispersion. The cell keeps the untreated lattice, so a modified layer can be strained. Energies have no zero-point, thermal or spin–orbit terms, and none is a barrier. Each slab's energy had a search for lower electronic states, spin-polarised ones included. Each gas is the lowest of a few shapes, in each functional's own lowest spin, which needn't be the measured ground state.", "starting_surface": "Ag₆₀, over 86.3 Å². The slab was cut from the bulk crystal, with 5 atomic layers. The lowest 2 are held at the bulk's places.", "search": "Basin hopping with short anneals, on the learned potentials PET-MAD-XS and PET-MAD-S (1.6), which have no spin, tried 9,622 structures, with the added atoms on the surface, in its bonds and beneath it. From the lowest, 400 more were tried on another learned potential. The lowest structures on like materials, at a lower coverage (repeated at other sites), at a neighbouring coverage (after a further search) and with other added elements were also tried here, first on a learned potential. The surface's own atoms could move, but none was added or lost. A structure didn't count if a molecule had come off, if two like added atoms had bonded, if one lay among the held atoms, or if it stood over 6 Å above the starting top. DFT calculated 20 of them and relaxed 16, with PET-MAD-S choosing the optimiser's steps. DFT ranked them without spin, apart from the few that had a search for lower states. The lowest in this cell needn't be the real surface's form, nor one that it can reach.", "known_errors": "This kind's check against measurements passed for structures, and missed for energies and levels. In r²SCAN+rVV10, 25 bond lengths of adatoms on metals, Si and Ge were off by a mean 1.3% (0.03 Å), and the commonest site was right in all 30 layers, though for I on Ni(100) the lowest structure was a rebuilt one, and not the measured overlayer. It overbound H, O, Cl and I on metals by a mean 12% of the bond to the free atom (0.41 eV in 14 cases, against a mark of 8%), and by 28% in the four with a halogen. On those 14, rev-vdW-DF2 erred by 12% and RPBE by 5%. They take the lowest calculated coverage, which can be below the measured one. In r²SCAN+rVV10, eight changes of a work function, ionisation energy or electron affinity were off by a mean 38% (0.51 eV, against a mark of 25%), and 11 of 12 measured signs were right. The largest error was 87% (2.6 eV), for O on diamond, where the search found a rebuilt layer that the real surface needn't have. Against nine measured enthalpies of reactions among main-group gases, the bare electronic energies were off by a mean 2% (0.16 eV) in r²SCAN+rVV10, 8% in RPBE, 5% in rev-vdW-DF2 and 2% in HSE06. Against four of tungsten's fluorides, which also lack spin–orbit coupling, r²SCAN+rVV10 overbound by a mean 7% (0.9 eV). Removal energies haven't been checked against measurements, and aren't etch rates. They can jump by several eV between coverages, with how well the hole heals. Of about 1,600 whose remaining atoms another calculation also reached, a fifth were over 10% lower with the rest in its lowest known form. RPBE's removal energies can be far below the others'. In one test each on Si, TiN and HfO₂, relaxing the slabs in RPBE at its own volume raised them by 1, 5 and 19% (up to 0.65 eV), which closed under a fifth of that difference. A second search, twice as hard and from another seed, ended over 0.05 eV a cell above or below the first in 3 of 78 plain overlayers, and in 33 of 76 rebuilt layers. Those 33 differed by a median 3% of the mean reaction energy (0.04 eV), and four by over 10%. On the same structures and one k-point, VASP differed from our DFT code by a mean 0.7% in both 173 reaction energies (0.01 eV) and 100 removal energies (0.03 eV). Lower structures can still have been missed. A rebuilt layer's shift of levels depends on the structure that its search ended in, which all the methods share. In 76 such layers a second search moved it by a mean 22% (0.24 eV) in r²SCAN+rVV10, and by up to 2 eV, with a change of sign. It moved 78 plain overlayers' shifts by a mean 4%, and seven of those by 0.05 to 0.5 eV. ", "lowest_structure_in_r²SCAN+rVV10": "Back bonds broken in the cell: 30. Added atoms that lie beneath a neighbour: 6. Atoms other than H, N, O, S and halogens that lie over 1.2 Å from the starting places that they best match: 6 Ag (up to 2.8 Å; 3 lifted by over 1.5 Å, and at most 2.4). New bonds among the surface's own atoms: 4 Ag–Ag.", "reaction_energies_eV (negative is downhill)": [{"reaction": "1/2 O₂(g) → O(surface)", "mean_from_the_starting_surface": {"r²SCAN+rVV10": -0.55, "RPBE": -0.05, "rev-vdW-DF2": -0.44}, "methods_on_its_sign": "they agree", "mean_from_6_to_9_in_the_cell": {"r²SCAN+rVV10": -0.48, "RPBE": 0.13, "rev-vdW-DF2": -0.33}}, {"reaction": "O(g) → O(surface)", "mean_from_the_starting_surface": {"r²SCAN+rVV10": -3.39, "RPBE": -2.94, "rev-vdW-DF2": -3.52}, "methods_on_its_sign": "they agree"}, {"reaction": "H₂O(g) → O(surface) + H₂(g)", "mean_from_the_starting_surface": {"r²SCAN+rVV10": 1.93, "RPBE": 2.32, "rev-vdW-DF2": 1.98}, "methods_on_its_sign": "they agree"}], "taking_off_an_atom": {"about": "The energy to take one atom of the surface into the gas, alone or with ligands from within 5 Å. PET-MAD-S ranked up to 12 unlike atoms that have enough within that reach, mostly with only their own and the nearest others, and DFT relaxed what the easiest of those left behind. That had no further search, so each value is an upper bound on its reaction's energy in this cell. A lone atom was taken from a modified site. Bonds and moves are net changes, since a like atom can drop into the hole. Only these products were tried.", "from_this_surface": [{"leaves_as": "Ag(g)", "its_unpaired_electrons_in_r²SCAN+rVV10": 1, "energy_eV": {"r²SCAN+rVV10": 3.47, "RPBE": 2.15, "rev-vdW-DF2": 2.91}, "methods_on_the_sign": "they agree", "bonds_cut": {"Ag–Ag": 4, "Ag–O": 2}, "net_bonds_gained_by_the_rest": {"Ag–O": 2}, "atoms_tried": 12, "largest_move_of_the_rest_Å": 0.97}, {"leaves_as": "AgO(g)", "its_unpaired_electrons_in_r²SCAN+rVV10": 1, "energy_eV": {"r²SCAN+rVV10": 4.44, "RPBE": 2.57, "rev-vdW-DF2": 3.98}, "methods_on_the_sign": "they agree", "bonds_cut": {"Ag–Ag": 6, "Ag–O": 5}, "net_bonds_gained_by_the_rest": {"Ag–Ag": 1}, "its_ligands": "It had 1 of its 1 ligand already.", "atoms_tried": 12, "largest_move_of_the_rest_Å": 0.8}], "from_the_starting_surface": [{"leaves_as": "Ag(g)", "its_unpaired_electrons_in_r²SCAN+rVV10": 1, "energy_eV": {"r²SCAN+rVV10": 3.88, "RPBE": 2.57, "rev-vdW-DF2": 3.41}, "methods_on_the_sign": "they agree", "bonds_cut": {"Ag–Ag": 9}, "atoms_tried": 1, "largest_move_of_the_rest_Å": 0.06}]}, "the_modified_layer": {"about": "All in r²SCAN+rVV10, as means over each group. For the surface's own atoms, two numbers are the values before and after the modification. Bonds are judged by distance. A back bond joins two of the starting surface's atoms, other than H and terminal groups, and counts as broken once it's 25% longer or another atom has gone into it. ICOHP (more negative for a stronger covalent bond, and not a bond energy) and the bond order ICOBI come from our DFT code's own, still provisional projection, and compare only between bonds of the same elements. Bader's charges are left out where their basins are in doubt. Löwdin's depend on the projection, and show only trends.", "added_atoms": [{"atoms": "3 O, bonded to 4 Ag, with at least one of those over 0.6 Å above it", "height_over_those_Å": 0.27, "Bader_charge_e": -0.99, "Löwdin_charge_e": -0.99, "O–Ag": {"length_Å": 2.212, "range_Å": [2.07, 2.47], "ICOHP_eV": -1.65, "ICOBI": 0.25}}, {"atoms": "2 O, bonded to 5 Ag, with at least one of those over 0.6 Å above it", "height_over_those_Å": 0.35, "Bader_charge_e": -1.0, "Löwdin_charge_e": -1.02, "O–Ag": {"length_Å": 2.29, "range_Å": [2.1, 2.54], "ICOHP_eV": -1.2, "ICOBI": 0.19}}, {"atoms": "2 O, bonded to 4 Ag", "height_over_those_Å": 0.44, "Bader_charge_e": -0.99, "Löwdin_charge_e": -0.96, "O–Ag": {"length_Å": 2.132, "range_Å": [2.07, 2.18], "ICOHP_eV": -2.0, "ICOBI": 0.32}}, {"atoms": "1 O, bonded to 3 Ag", "height_over_those_Å": 0.81, "Bader_charge_e": -0.94, "Löwdin_charge_e": -0.92, "O–Ag": {"length_Å": 2.057, "ICOHP_eV": -2.55, "ICOBI": 0.42}}, {"atoms": "1 O, bonded to 6 Ag, with at least one of those over 0.6 Å above it", "height_over_those_Å": 0.13, "Bader_charge_e": -1.0, "Löwdin_charge_e": -1.02, "O–Ag": {"length_Å": 2.36, "range_Å": [2.19, 2.64], "ICOHP_eV": -1.04, "ICOBI": 0.16}}], "lowest_and_highest_added_atom_over_the_starting_top_Å": [-0.92, 2.66], "mean_distance_to_the_nearest_like_added_atom_Å": {"O": 3.26}, "the_surface's_atoms": [{"atoms": "13 Ag, bonded to 1 O of the added atoms", "rise_Å": -0.01, "Bader_charge_e": [0.01, 0.23], "change_of_Löwdin_charge_e": 0.21, "back_bonds_an_atom": {"before": 11.5, "kept": 9.7, "broken": 1.8, "new": {"Ag": 0.2}}, "kept_back_bonds": {"to": "Ag", "length_Å": [2.88, 2.893], "ICOHP_eV": [-0.6, -0.56], "ICOBI": [0.085, 0.083]}}, {"atoms": "4 Ag, bonded to 2 O of the added atoms", "rise_Å": 0.54, "Bader_charge_e": [-0.01, 0.45], "change_of_Löwdin_charge_e": 0.42, "back_bonds_an_atom": {"before": 9.8, "kept": 8.0, "broken": 1.8, "new": {"Ag": 0.5}}, "kept_back_bonds": {"to": "Ag", "length_Å": [2.881, 3.061], "ICOHP_eV": [-0.63, -0.38], "ICOBI": [0.097, 0.057]}}, {"atoms": "3 lifted Ag, bonded to 2 O of the added atoms", "rise_Å": 2.03, "Bader_charge_e": [-0.02, 0.55], "change_of_Löwdin_charge_e": 0.52, "back_bonds_an_atom": {"before": 9.0, "kept": 4.7, "broken": 4.3, "new": {"Ag": 0.3}}, "kept_back_bonds": {"to": "Ag", "length_Å": [2.883, 2.944], "ICOHP_eV": [-0.67, -0.38], "ICOBI": [0.11, 0.066]}}, {"atoms": "4 Ag, bonded to 3 O of the added atoms", "rise_Å": 0.37, "Bader_charge_e": [-0.02, 0.57], "change_of_Löwdin_charge_e": 0.53, "back_bonds_an_atom": {"before": 9.0, "kept": 5.0, "broken": 4.0, "new": {"Ag": 0.5}}, "kept_back_bonds": {"to": "Ag", "length_Å": [2.881, 3.047], "ICOHP_eV": [-0.62, -0.33], "ICOBI": [0.099, 0.049]}}], "broken_back_bonds_in_the_cell": 30}, "levels_eV": {"work_function_before_and_after": {"r²SCAN+rVV10": [4.5, 5.11], "RPBE": [4.26, 4.8], "rev-vdW-DF2": [4.74, 5.26]}, "its_change": {"r²SCAN+rVV10": 0.61, "RPBE": 0.54, "rev-vdW-DF2": 0.53}}, "other_structures": {"others_that_r²SCAN+rVV10_relaxed_to_within_0.01_to_0.2_eV_a_cell": 6, "some_with_other_sites_or_bonds (which needn't be the next lowest)": [{"r²SCAN+rVV10_energy_above_this_one_eV_a_cell": 0.03, "added_atoms": "4 O bonded to 5 Ag, with at least one of those over 0.6 Å above it; 2 O bonded to 4 Ag; 2 O bonded to 4 Ag, with at least one of those over 0.6 Å above it; 1 O bonded to 3 Ag. Broken bonds of the surface's own: 29. New ones: 4."}]}, "structure": {"about": "Relaxed in r²SCAN+rVV10, in Cartesian Å, and without its 36 deepest atoms.", "cell": [[9.985, 0.0, 0.0], [-4.993, 8.648, 0.0], [0.0, 0.0, 29.0]], "added": ["O 0.42 0.66 14.05", "O 2.03 4.48 13.41", "O 6.55 0.02 12.79", "O 5.60 3.87 11.35", "O -2.22 7.38 11.19", "O -1.24 4.23 10.73", "O 9.88 0.13 10.53", "O 4.11 1.44 10.49", "O 1.84 5.96 10.48"], "others": ["Ag 1.14 2.56 13.75", "Ag 8.50 0.33 13.38", "Ag 1.90 6.60 13.14", "Ag -3.46 8.32 12.61", "Ag 3.78 4.20 12.28", "Ag 0.47 4.54 11.92", "Ag 6.28 1.94 11.89", "Ag -0.25 7.94 11.79", "Ag 4.12 6.87 11.51", "Ag 6.74 5.59 11.47", "Ag -0.76 2.10 11.40", "Ag 2.18 2.05 11.33", "Ag 5.84 7.18 9.10", "Ag 0.87 4.29 9.10", "Ag 0.80 7.27 9.08", "Ag -1.73 8.58 9.08", "Ag 5.81 4.30 9.07", "Ag 5.85 1.45 9.07", "Ag -1.63 5.78 9.06", "Ag 8.24 0.01 9.04", "Ag 3.41 5.75 9.00", "Ag 3.34 2.93 8.96", "Ag 8.26 2.88 8.95", "Ag 0.83 1.47 8.95"]}, "run_times": ["r²SCAN+rVV10 relaxation of the starting surface in our DFT code, with other functionals' single points (60 atoms): 1,035 s on 16 vCPUs (AMD EPYC).", "r²SCAN+rVV10 relaxations of a gas in our DFT code, with other functionals' single points, 6 runs (1 to 3 atoms): 29 to 800 s each on 8 vCPUs (AMD EPYC, Intel Xeon).", "relaxations with the treatment undone, on the learned potential PET-MAD-S (1.6): 19 s on 32 vCPUs (AMD EPYC).", "r²SCAN+rVV10 relaxations of the surfaces that products leave behind, in our DFT code, with other functionals' single points, 2 runs (59 to 68 atoms): 558 to 2,017 s each on 32 vCPUs (AMD EPYC).", "basin hopping on the learned potentials PET-MAD-XS and PET-MAD-S (1.6), 3 runs (69 atoms): 916 to 1,423 s each on 16 vCPUs (AMD EPYC, Intel Xeon).", "random changes to structures, with no calculation, 2 runs: 6 s each on 4 vCPUs (AMD EPYC).", "relaxations with a learned potential, and not DFT, 7 runs (69 atoms): 2 to 53 s each on one shared H100.", "r²SCAN+rVV10 relaxations of a coverage's candidates in our DFT code, with other functionals' single points (69 atoms): 4,841 s on 32 vCPUs (Intel Xeon 6975P-C)."]}